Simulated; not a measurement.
{"formula": "Sc4O", "space_group": "Pm-3m", "property": "electric field gradients and quadrupole couplings", "method": {"name": "r²SCAN", "program": "dft", "known_error": "In our tests on 74 crystals, none a known magnet or with a U, 83 quadrupole couplings lay typically 10% from the measured ones, but small ones can be far off, and in four salts with nearly degenerate d orbitals Fe's Mössbauer splittings were mostly 1.6 to 3 times too large."}, "notes": ["The gradients are for atoms at rest. Vzz is the tensor's principal value of largest size. A coupling is the size of eQVzz/h, for the isotope's tabulated quadrupole moment Q (Stone, IAEA, INDC(NDS)-0833, 2021). A site's number counts its element's sites in the structure's order.", "The gradients are those of the magnetic state, whose order, uneven filling of the orbitals or slight distortion can give a site a gradient or an asymmetry that the structure's symmetry forbids. Where it makes a site's atoms differ, the largest is given. An NQR line leaves out the hyperfine field of that order, which would split it.", "The remaining notes are on the crystal's structure and ground state.", "r²SCAN can give a metal moments that are too large, or that the real one lacks, and can choose the wrong order."], "caution": "The crystal's structure or ground state is in some doubt; see the notes after the results.", "values": {"sites": {"Sc1": {"Vzz_1e21_V_per_m2": 0.0}, "Sc2": {"Vzz_1e21_V_per_m2": -0.96, "asymmetry": 0.0, "Vzz_axis": "along ⟨100⟩ (towards a neighbouring O)", "isotope": "45Sc", "quadrupole_coupling_size_MHz": 5.12, "highest_NQR_line_MHz": 1.1}, "O": {"Vzz_1e21_V_per_m2": 0.0}}}, "structure": {"cell": {"a": 4.568}, "sites": [["Sc", "1a", 0, 0, 0], ["Sc", "3c", 0, 0.5, 0.5], ["O", "1b", 0.5, 0.5, 0.5]], "relaxed_in": "r²SCAN", "starting_structure": "a calculated one from the Alexandria database"}, "ground_state": {"method": "r²SCAN", "program": "dft", "energy_above_hull_meV_per_atom": 88, "magnetic_order": "ferromagnetic"}, "notes_on_the_results": {"notes": ["The remaining notes are on the crystal's structure and ground state.", "Another structure of this formula, one from Alexandria in space group Cmce, lies 68 meV per atom below the crystal."]}, "run_times": {"this_property": ["r²SCAN single point with electric field gradients, 2 runs (5 atoms, spin-polarised): 19 s (2,048 k-points) and 32 s (4,394 k-points) on 4 vCPUs (AMD EPYC)."]}}